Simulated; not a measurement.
{"formula": "C16H12BF4FeNO2", "space_group": "P-1", "property": "spin–orbit splittings at the band edges", "method": {"name": "r²SCAN with spin–orbit coupling", "program": "dft", "known_error": "In our tests on 11 semiconductors with no atom heavier than tellurium, r²SCAN's split-off energies were typically 5% under the measured ones (in Carrier and Wei, arXiv:cond-mat/0403409), while its gaps are usually too narrow, and its spin splittings have had only one test against measurement (Sakano et al., arXiv:1205.3005)."}, "notes": ["The bands, and so the gap, were made self-consistent with spin–orbit coupling, with no atom moved.", "The crystal has an inversion, which with time reversal keeps every level twofold, so no band's spins are split.", "Coordinates of k are in the reciprocal axes of the conventional cell.", "The remaining notes are on the crystal's structure and ground state.", "In a crystal of molecules, the gap in r²SCAN+rVV10 was typically 35 to 45% narrower than by G₀W₀ in our tests."], "values": {"r²SCAN_gap_without_the_coupling_eV": 2.78, "r²SCAN_gap_with_the_coupling_eV": 2.78, "valence_top_at": "Γ", "conduction_bottom_at": "zone-boundary point k = (0, 0.5, 0)", "valence_spin_splitting_meV": 0, "valence_spin_splitting_coefficient_α_eV_Å": 0, "conduction_spin_splitting_meV": 0, "conduction_spin_splitting_coefficient_α_eV_Å": 0}, "structure": {"cell": {"a": 7.7, "b": 9.153, "c": 10.698, "alpha": 89.27, "beta": 78.52, "gamma": 82.22}, "sites": [["N", "2i", 0.2109, 0.1505, 0.2897], ["H", "2i", 0.0457, 0.8422, 0.6018], ["H", "2i", 0.0734, 0.7557, 0.0706], ["H", "2i", 0.0453, 0.1655, 0.6043], ["H", "2i", 0.1497, 0.5092, 0.3217], ["H", "2i", 0.16, 0.4532, 0.554], ["H", "2i", 0.2836, 0.2496, 0.8815], ["H", "2i", 0.3689, 0.3797, 0.0782], ["H", "2i", 0.3595, 0.6356, 0.8564], ["H", "2i", 0.372, 0.1691, 0.6084], ["H", "2i", 0.4117, 0.5161, 0.6434], ["H", "2i", 0.4128, 0.8384, 0.5996], ["H", "2i", 0.4753, 0.1436, 0.1999], ["Fe", "2i", 0.1228, 0.1673, 0.1278], ["B", "2i", 0.3435, 0.7351, 0.2635], ["C", "2i", 0.0021, 0.2864, 0.9927], ["C", "2i", 0.0408, 0.4751, 0.2839], ["C", "2i", 0.049, 0.941, 0.8218], ["C", "2i", 0.074, 0.4067, 0.1622], ["C", "2i", 0.0719, 0.6385, 0.8868], ["C", "2i", 0.0943, 0.155, 0.4018], ["C", "2i", 0.1466, 0.1599, 0.5178], ["C", "2i", 0.132, 0.5029, 0.6484], ["C", "2i", 0.1893, 0.2932, 0.9657], ["C", "2i", 0.2364, 0.3591, 0.0715], ["C", "2i", 0.2492, 0.6089, 0.816], ["C", "2i", 0.2656, 0.0159, 0.053], ["C", "2i", 0.2769, 0.542, 0.6986], ["C", "2i", 0.326, 0.163, 0.5195], ["C", "2i", 0.3849, 0.1506, 0.2914], ["C", "2i", 0.4463, 0.1588, 0.4039], ["O", "2i", 0.1656, 0.0076, 0.7893], ["O", "2i", 0.3515, 0.915, 0.9998], ["F", "2i", 0.1779, 0.8096, 0.245], ["F", "2i", 0.3232, 0.6824, 0.3885], ["F", "2i", 0.3987, 0.618, 0.1755], ["F", "2i", 0.4706, 0.8339, 0.2444]], "relaxed_in": "r²SCAN+rVV10", "starting_structure": "a measured one from the Crystallography Open Database"}, "ground_state": {"method": "r²SCAN+rVV10", "program": "dft", "energy_above_hull_meV_per_atom": 219, "magnetic_order": "none"}, "notes_on_the_results": {"notes": ["Without the coupling, neither edge is a threefold level that lies clear of the other bands, so no split-off energy is given.", "The remaining notes are on the crystal's structure and ground state.", "Its volume ends 9% smaller than in the measured structure from which it began. The calculation leaves out thermal and zero-point expansion."]}, "run_times": {"this_property": ["r²SCAN single point, 2 runs (74 atoms): 10 s (18 k-points) and 25 s (60 k-points) on 16 vCPUs (Intel Xeon).", "r²SCAN single point with band energies, 2 runs (74 atoms, 18 k-points): 15 s (bands at 15 k-points) and 87 s (bands at 64 k-points) on 16 vCPUs (Intel Xeon).", "r²SCAN+SOC single point with band energies (74 atoms, 18 k-points, with a search for the band edges over many further k-points): 44 s on 16 vCPUs (Intel Xeon).", "Together these used 48 vCPU-minutes."]}}